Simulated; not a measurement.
{"formula": "SrAu2O4", "space_group": "I4_1/a", "property": "point defect", "of": {"defect": "O vacancy"}, "method": {"name": "DD-RSH-CAM supercell at one k-point, with the atoms held where r²SCAN left them after a search in PBEsol, and corrected for its size", "program": "VASP 6.6.1, with our DFT code for the band gap and the permittivities, and pydefect 0.10.1 for the correction", "known_error": "Seven anion vacancies' levels were 0.2 eV from measured ones on average."}, "notes": ["Charges from +2 to −2 were calculated, in a supercell of 70 atoms whose images lie 10.2 Å apart. There, at one mean-value k-point, away from Γ, VASP relaxed twelve defect structures with PBEsol, and then, with r²SCAN, the best at each charge that the defect held. A relaxation stops, often at its first step in the second functional, once it is predicted to gain under 4 meV more in the first or 8 meV in the second, and that gain is counted. One that runs out of steps may have up to 50 meV left. The size correction (after Kumagai and Oba) uses a static permittivity of 8.9 to 10.8 by axis.", "The remaining notes are on the crystal's structure and ground state.", "In our tests on compounds of Rh, Ir, Pd, Pt or Au with oxygen or a halogen, the gap in r²SCAN was typically 30 to 50% narrower than HSE06's, which may itself be too wide.", "With spin–orbit coupling a gap in r²SCAN is usually too narrow, so it needn't be nearer the real one than the gap without."], "structure": {"origin_choice": 2, "cell": {"a": 6.213, "c": 10.188}, "sites": [["Sr", "4a", 0, 0.25, 0.125], ["Au", "8d", 0, 0, 0.5], ["O", "16f", 0.151, 0.4692, 0.3268]], "relaxed_in": "r²SCAN", "starting_structure": "a measured one from the Crystallography Open Database"}, "values": {"host_band_gap_eV": 4.21, "stable_charges": [0, -1, -2], "transition_levels": [{"charges": "0/-1", "above_valence_band_eV": 2.87, "below_conduction_band_eV": 1.34}, {"charges": "-1/-2", "above_valence_band_eV": 3.67, "below_conduction_band_eV": 0.54}]}, "ground_state": {"method": "r²SCAN", "program": "our DFT code", "energy_above_hull_meV_per_atom": 0, "magnetic_order": "none"}, "notes_on_the_results": {"notes": ["VASP then ran DD-RSH-CAM on three of the defect's structures and on the perfect cell, with the atoms held. Those are the states that were stable in r²SCAN or might become so, and the hybrid hasn't tested any other charge. The valence-band top is the perfect cell's highest level, moved by r²SCAN's step from its k-point to the true top, and the gap of 4.2 eV is DD-RSH-CAM's by our DFT code. These values leave out spin–orbit coupling, which narrows the ground state's gap by 0.11 eV. DD-RSH-CAM's share of exact exchange falls from 100% at short range to 17% at long range, which is the inverse of the crystal's electronic permittivity, and is half way between at 0.3 Å. Where a band edge is made of d levels whose shell isn't full, DD-RSH-CAM's gap can be far too wide: by 1 to 3 eV in the monoxides from MnO to NiO (Liu et al., 2020, J. Phys.: Condens. Matter 32, 015502). In our tests it is 0.7 eV too wide in TiO₂, whose shell is empty, and in LiCoO₂, whose cobalt has no moment, it is 6.5 eV where HSE06 gives 4.2.", "As the Fermi level rises through the gap, the defect's charge goes from 0 to −1, then −2. (0/−1) lies 2.87 eV above the valence-band top and 1.34 eV below the conduction-band bottom. (−1/−2) lies 3.67 eV above the valence-band top and 0.54 eV below the conduction-band bottom. No positive state was found to be stable in the gap.", "Counting from the valence-band top, the study from r²SCAN's energies, in HSE06's gap of 3.3 eV, has (0/−1) at 2.47 eV; (−1/−2) at 3.12 eV. That puts (0/−1) 0.78 eV and (−1/−2) 0.13 eV below HSE06's conduction-band bottom.", "At a charge of 0, its 2 nearest Au (at first 2.01 Å away) move about 0.2 Å inwards. At a charge of −1, with one unpaired electron and 80% of the atoms' spin on two Au and two O, its 2 nearest Au (at first 2.01 Å away) move about 0.2 Å inwards. At a charge of −2, its 2 nearest Au (at first 2.01 Å away) move about 0.25 Å inwards."]}, "run_times": {"this_property": ["Our DFT code, r²SCAN DFPT permittivity and Born charges with their ground state (14 atoms, 75 k-points, further k-points of its own for the field's response): 24 s on 4 vCPUs (Intel Xeon 6975P-C).", "Our DFT code, RPA@r²SCAN dielectric matrix at one q-point with its ground state (14 atoms, 4 k-points, 820 empty bands, 150 eV screening cutoff): 10 s on 16 vCPUs (AMD EPYC).", "Our DFT code, DD-RSH-CAM single point (14 atoms, 4×4×4 k-mesh): 32 s on 16 vCPUs (AMD EPYC).", "Our DFT code, DD-RSH-CAM's screened stand-in single point with band energies (14 atoms, 4×4×4 k-mesh, bands at 2 k-points): 64 s on 16 vCPUs (Intel Xeon).", "Our DFT code, r²SCAN single point (14 atoms, 4×4×4 k-mesh): 8 s on 4 vCPUs (AMD EPYC).", "Our DFT code, HSE06 single point with band energies (14 atoms, 4×4×4 k-mesh, bands at 2 k-points): 44 s on 16 vCPUs (AMD EPYC).", "Our DFT code, r²SCAN single point with band energies (14 atoms, 5×5×5 k-mesh, bands at 4 k-points): 10 s on 4 vCPUs (AMD EPYC).", "Our DFT code, r²SCAN DFPT Γ-point phonons, permittivity and Born charges with their ground state (14 atoms, 75 k-points, further k-points of its own for the field's response): 20 s on 16 vCPUs (AMD EPYC).", "pydefect, finite-size charge corrections, 13 runs: 2 to 3 s each on 4 vCPUs (AMD EPYC), summing to 29 s.", "Its runs, timed or not, include those on the perfect crystal, and the semilocal search for the defect's structures."]}}